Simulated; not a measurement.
{"formula": "Ba2Sr8Mg", "space_group": "P4/mmm", "property": "relaxed structure and formation energy", "method": {"name": "r²SCAN", "program": "dft", "known_error": "On alloys and other crystals with few anions or none in our tests, it missed measured formation enthalpies by 0.05 eV per atom and volumes by 1.5% on average. Its competing phases and elements may have used any of our builds. Put on one zero, their energies agreed within 0.13 meV per atom in nine of ten, but about one magnetic run in fifty ended in another state."}, "notes": ["A learned potential took the relaxation's first steps, and DFT finished it. No distortion of lower symmetry was looked for, except any that an order of spins or orbitals brings, so the crystal may be unstable against one.", "The hull is built from a list of measured and predicted phases of these elements, in the same method. Most of those were relaxed by a learned potential and then loosely by DFT, which in a few left the potential's cell as it was.", "The states at the Fermi level are averaged over about 0.1 eV.", "A label such as Sr1 counts that element's sites, in the structure's order.", "The formation energy is relative to bcc Ba, fcc Sr (ferromagnetic in r²SCAN, unlike the real metal; the moments lower that metal by about 8 meV per Sr atom) and hcp Mg.", "Our list of phases has no other structure of this formula, so none was compared."], "caution": "Some of these results are doubtful; see the notes after them.", "values": {"formation_energy_eV_per_atom": 0.031, "energy_above_hull_meV_per_atom": 54, "cohesive_energy_eV_per_atom": 1.8, "band_gap_eV": 0.0, "states_at_fermi_level_per_eV_per_atom": 0.45, "unenhanced_sommerfeld_coefficient_mJ_per_K2_per_mol_of_atoms": 1.07, "density_g_per_cm3": 2.69, "volume_Å3_per_atom": 56.14, "magnetic_order": "antiferromagnetic", "kind_of_order_is_decided_in_this_method": false, "net_moment_μB_per_formula_unit": 0.0, "dimensions_of_bonding": 3, "is_polar": false, "nearest_neighbours_Å": {"Sr–Mg": 3.61, "Ba–Sr": 4.17, "Sr–Sr": 4.17}, "neighbours": {"Ba": "12 Sr (4 at 4.17, 4 at 4.48 and 4 at 4.51 Å) [cuboctahedron]", "Sr1": "8 Sr (4 at 4.17 and 4 at 4.49 Å) and 4 Ba at 4.51 Å [cuboctahedron]", "Sr2": "4 Ba at 4.17 Å and 8 Sr (4 at 4.49 and 4 at 4.51 Å) [cuboctahedron]", "Sr3": "2 Mg at 3.61 Å (109° apart), 7 Sr (4 at 4.17, 1 at 4.18 and 2 at 4.51 Å) and 2 Ba at 4.48 Å", "Mg": "8 Sr at 3.61 Å [cube]"}, "lowest_mixture_of_other_formulas": [{"formula": "BaSr17", "space_group": "C2/m", "share_of_atoms": 0.699, "formation_energy_eV_per_atom": -0.006, "structure_is_by_analogy": true}, {"formula": "Ba13Sr2", "space_group": "P-1", "share_of_atoms": 0.165, "formation_energy_eV_per_atom": -0.022, "structure_is_from": "Alexandria"}, {"formula": "SrMg2", "space_group": "P6_3/mmc", "share_of_atoms": 0.136, "formation_energy_eV_per_atom": -0.111, "structure_is_from": "the Materials Project"}], "energy_above_that_mixture_meV_per_atom": 54}, "structure": {"cell": {"a": 5.895, "c": 17.769}, "sites": [["Ba", "2g", 0, 0, 0.3077], ["Sr", "2e", 0, 0.5, 0.5], ["Sr", "2h", 0.5, 0.5, 0.3094], ["Sr", "4i", 0, 0.5, 0.1176], ["Mg", "1a", 0, 0, 0]], "relaxed_in": "r²SCAN", "before_relaxation": {"source": "a calculated one from the Alexandria database", "space_group": "P4/mmm", "cell": {"a": 6.053, "c": 16.546}, "sites": [["Ba", "2g", 0, 0, 0.3094], ["Sr", "2e", 0, 0.5, 0.5], ["Sr", "2h", 0.5, 0.5, 0.3135], ["Sr", "4i", 0, 0.5, 0.1224], ["Mg", "1a", 0, 0, 0]]}}, "notes_on_the_results": {"notes": ["The magnetic order is undecided, since the orders that were compared may have ended in different structures or states. DFT often gives a metal weak moments that the real one lacks, so this one's may not be real."]}, "run_times": {"relaxation_and_ground_state": ["The learned potential PET-MAD, first guess at the structure, which DFT may not use (11 atoms): 13 s on 4 vCPUs (Intel Xeon).", "r²SCAN single point, 7 runs (11 atoms): from 13 s (64 k-points, light settings) to 2.2 min (72 k-points, spin-polarised, light settings) on 4 vCPUs (Intel Xeon), summing to 7.6 min.", "r²SCAN single point, 9 runs (22 atoms, spin-polarised, light settings): from 25 s to 2.1 min (both of those: 32 k-points) on 16 vCPUs, summing to 7.6 min.", "r²SCAN relaxation, 10 runs (spin-polarised): from 51 s (11 atoms, 128 k-points, 3 steps) to 2.2 min (22 atoms, 72 k-points, 3 steps) on 16 vCPUs (Intel Xeon), summing to 16 min.", "r²SCAN single point with band energies (22 atoms, 72 k-points, bands at 50 k-points, spin-polarised): 68 s on 16 vCPUs (AMD EPYC).", "Together these used 7.0 vCPU-hours."]}}